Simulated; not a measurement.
{"material": "amorphous W₅₃Y₄₇", "nominal_atomic_percent": {"W": 53.0, "Y": 47.0}, "how_its_cells_were_made": "The learned potential PET-MAD-S 1.6 cooled 6 melts of about 100 atoms (starting temperature 2400 to 2700 K) at 19 to 21 K/ps, with its pressure corrected to DFT's, to 45% of their starting temperature, and then to 300 K in a few ps. VASP, in r²SCAN at one k-point, without spin, then relaxed each glass's atoms and volume at 0 K. So fast a quench leaves more disorder than a real glass has, and the composition may really crystallise or unmix.", "caution": "Some of these results are doubtful; see the notes after them.", "cell": "Number 4 of 6. One cell's values scatter about the glass's.", "atoms_in_the_cell": {"W": 54, "Y": 48}, "structure": {"method": "A learned potential's quench, relaxed in r²SCAN by VASP.", "cubic_cell_side_angstrom": 13.474, "positions_angstrom": {"W": [[12.12, 9.72, 11.53], [2.66, 11.31, 8.55], [1.62, 8.37, 5.39], [3.73, 13.2, 6.83], [1.31, 3.58, 9.2], [5.75, 7.73, 6.29], [7.76, 9.38, 7.25], [8.49, 8.4, 9.88], [3.79, 4.72, 10.37], [8.41, 6.26, 12.23], [2.3, 13.38, 4.59], [7.53, 6.55, 7.98], [3.27, 8.63, 7.51], [7.94, 3.82, 11.09], [7.16, 10.71, 0.48], [6.61, 9.0, 11.73], [4.68, 11.79, 4.71], [7.54, 13.21, 9.96], [7.02, 10.77, 9.43], [10.4, 8.23, 2.63], [1.6, 6.37, 13.23], [8.12, 6.61, 1.68], [5.0, 10.5, 7.18], [6.05, 11.86, 11.74], [3.75, 3.68, 8.12], [0.61, 9.99, 7.6], [8.85, 8.61, 0.06], [5.27, 10.13, 2.47], [5.02, 12.36, 0.6], [4.0, 13.35, 2.74], [5.34, 1.52, 8.08], [6.13, 8.0, 0.74], [6.72, 9.97, 4.91], [11.47, 8.96, 0.35], [4.44, 9.94, 13.3], [9.21, 5.49, 9.55], [7.93, 9.3, 2.66], [5.88, 7.62, 3.44], [4.66, 6.28, 8.3], [12.76, 8.05, 6.69], [5.74, 8.5, 9.03], [11.2, 7.32, 5.01], [10.59, 7.51, 11.06], [11.88, 8.98, 9.11], [2.27, 10.95, 5.82], [1.18, 5.24, 11.1], [5.0, 12.66, 9.23], [6.5, 6.28, 10.43], [4.0, 9.1, 4.7], [6.17, 3.9, 9.28], [10.61, 6.39, 0.32], [12.78, 6.91, 12.39], [9.98, 7.84, 7.71], [4.31, 10.19, 10.31]], "Y": [[10.13, 4.81, 6.58], [13.01, 4.17, 0.71], [13.26, 7.03, 2.21], [5.4, 1.9, 1.33], [5.38, 1.63, 11.25], [10.99, 4.21, 11.45], [3.52, 5.89, 5.21], [5.67, 5.06, 13.07], [8.73, 3.71, 0.55], [12.31, 2.63, 4.44], [8.52, 2.4, 3.86], [12.91, 9.85, 4.05], [3.87, 7.45, 11.58], [0.08, 1.91, 11.49], [1.23, 8.69, 10.24], [8.37, 7.14, 4.94], [11.06, 1.37, 1.31], [9.32, 10.97, 11.73], [2.5, 1.01, 9.32], [10.51, 5.1, 3.05], [12.32, 5.93, 9.05], [2.22, 3.1, 2.99], [10.01, 11.37, 8.53], [10.29, 0.79, 11.05], [6.09, 4.76, 2.89], [0.1, 5.46, 5.29], [12.54, 12.13, 13.25], [12.12, 2.31, 8.27], [8.49, 2.23, 8.3], [2.72, 3.48, 12.95], [6.36, 4.43, 6.27], [10.31, 0.2, 5.53], [9.91, 10.17, 5.24], [0.05, 12.88, 6.67], [1.72, 6.24, 8.05], [1.1, 9.38, 13.38], [13.28, 12.01, 9.94], [10.05, 11.32, 1.81], [13.05, 13.13, 3.33], [3.26, 7.41, 2.04], [7.95, 0.24, 13.26], [5.11, 1.63, 4.93], [2.39, 10.87, 2.55], [7.1, 12.67, 6.75], [1.7, 0.55, 0.94], [7.22, 12.59, 3.1], [2.83, 12.22, 11.8], [1.84, 2.44, 6.29]]}}, "density": {"method": "The volume that VASP's r²SCAN gave after the learned potential's quench.", "known_error": "Against 31 measured amorphous metals it was 3% high on average, and its root-mean-square error in a change was 9%.", "g_per_cm3": 9.64}, "resistivity": {"method": "Calculated by the Kubo–Greenwood formula, in r²SCAN without spin, by our plane-wave PAW DFT code, at 500 eV on a shifted 3×3×3 mesh. The formula's delta function is broadened to a half-width of 0.1 eV at 1/e of its height. The conductivity is averaged over the axes. The structure is VASP's relaxed one, with no thermal motion, so the temperature enters only by the Fermi function. Spin–orbit coupling, localisation beyond the cell, and a real sample's impurities, voids and surfaces are left out.", "known_error": "It narrowly missed our bar on 93 measured amorphous metals with under 40% of Mn, Fe and Co. It was about 10% low on average, and the root-mean-square error of the logarithm was 26% (32% among films), against 53% for one constant. By a split made afterwards, the 71 that are based on transition metals give 21% against 28%, with 83% of clearly different pairs in the right order, where our bar is 85%. All ten that measure over 300 µΩ cm came out at 0.4 to 0.7 of that. Only one of the 93 held nitrogen, and none was a boride or phosphide of an early transition metal.", "cautions": ["Some of these results are doubtful; see the notes after them."], "at_300_k_microohm_cm": 207.0, "at_other_broadenings_microohm_cm": {"0.05 eV": 218.0, "0.2 eV": 196.0, "0.4 eV": 184.0}, "notes_on_the_results": {"cautions": ["In this cell, the program found no broadening at which the conductivity is level at 300 K.", "The ten checked alloys that were calculated at over 200 µΩ cm came out at 0.5 to 1.4 of their measured values, and mostly too low."]}}, "density_of_states": {"method": "Our sums over the same levels, in r²SCAN without spin, by our plane-wave PAW DFT code, each broadened by exp(−x²/s²) with s = 0.15 eV, and counting both spins.", "known_error": "It wasn't checked against measurements. A measured Sommerfeld coefficient is larger than the bare one, by the electrons' coupling to vibrations and spins.", "at_the_fermi_level_per_ev_and_atom": 0.97}, "notes_on_the_results": {"caution": ["Some or all of this alloy's cells have partly unmixed, into domains about as wide as a cell. So the values can depend on the cell's size, and needn't be a uniform glass's."]}, "run_times": ["r²SCAN ground state and Kubo–Greenwood sums in our DFT code (102 atoms): 448 s on 16 vCPUs (AMD EPYC)."]}